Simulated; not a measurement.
{"step": "Ru(acac)2(CO)2* + O* → Ru(CH3C(O)CHC(CH2)O)(acac)(CO)2* + OH*", "covered_by": "O*, 10 in the cell, or 5.9 a nm²", "abbreviations": {"acac": "acetylacetonate, C5H7O2"}, "face": "Ru(10-15)", "about": "Part of a network of reactions for the thermal atomic layer deposition of Ru on itself. The slab was cut from the crystal at rev-vdW-DF2's lattice (a = 2.711, c = 4.276 Å), and is 7.2 Å thick, with its lowest 50% of atoms held. It has narrow (0001) terraces, between steps of both close-packed sorts. In rev-vdW-DF2's tests of this slab with Cl, CO and an adatom, a finer k-mesh than the energies' moved an energy of adsorption by up to 0.01 eV (0.6%), a wider cell (where the site was the same) by 0.01 eV (0.6%), and more held layers by 0.13 eV (7.0%), where the percentages are of those energies' mean size.", "method": "Plane-wave PAW DFT in our DFT code. rev-vdW-DF2 made the structures and vibrations, from starts that learned potentials proposed, and r²SCAN+rVV10, optB88-vdW and RPBE are single points on those structures. optB88-vdW is close kin to rev-vdW-DF2, so their agreement shows little. RPBE has no dispersion, so it binds large fragments too weakly, to the slab and to each other. A star marks what is adsorbed. Energies are electronic, with no zero-point energy unless they say so. PET-MAD ran with D3 dispersion. The slab is Ru100, with its lowest 50 atoms held, in a cell of 1.69 nm² by 27.5 Å, with a dipole correction. Its k-mesh is 2×2 shifted for structures and 2×2 shifted for energies, which are extrapolated from a Gaussian smearing of 0.2 eV. Each energy had a search for lower electronic states. rev-vdW-DF2's also tested for a magnet, and the other methods have spin only where it found one. In a bond or a structure the slab's atoms are marked (s) and the layer's (l), and z is from the slab's highest atom under the layer alone. Atoms count as bonded within 1.22 times the sum of their covalent radii plus 0.1 Å, and hollows of different stacking aren't told apart. Wavenumbers are with the slab held still, so by the reduced mass the stretch of a bond to one of its atoms is too low, by up to about half where that atom is much the lighter. The layer is held still too, so the stretch of a heavy atom's bond to one of its light atoms can be several times too low. The layer's copies are spectators, and whatever the equation names is added to them. Every structure has that same count, which stay whole on the slab but are arranged anew, and its energy is taken against the layer alone, as its own search arranged it, which needn't be the lowest way. What is added can squeeze the spectators into the rest of a small cell, which can cost more than on a wide face at this coverage. Only a metal atom that is added, bare or in a complex, may bond to spectators, and not if one of its ligands is their like. Any other bond to one counts as another species, and so as another step. Whether such a layer would form, or last at a process's temperature, isn't tested here. Each reactant and product is at its lowest found, in a cell of its own with the whole layer. But Ru(acac)2(CO)2* was sought by landing the free molecule, so a lower form may lie behind a barrier. A path may pass through such a form, and the values still count from the given one.", "the_layer_alone_in_rev-vdW-DF2": {"copies_by_their_bonds": {"O to 3 Ru": 8, "O to 2 Ru": 2}}, "search": "The learned potential PET-MAD began 18 scans and 40 guesses with the bonds half made, tried tops in 64 further arrangements of the spectators, and refined the lowest. A further search put DFT's top on the clean face among the spectators. DFT tried only the lowest few paths, and a lower one may exist. Moves between sites, of the spectators too, are taken to be faster than the step.", "known_errors": ["Against 15 barriers of small molecules on Ru, Rh, Ir and NiAl, derived from measurements (three are those of functionals that match molecular beams, one of them RPBE), the mean absolute error was 0.41 eV (46% of the mean size) in rev-vdW-DF2, 0.50 (55%) in r²SCAN+rVV10, 0.35 (39%) in optB88-vdW and 0.16 (18%) in RPBE. On average rev-vdW-DF2 put the 7 from the gas 0.56 eV (77%) too low, the 5 splittings on the surface 0.29 eV (31%) too low and the 3 recombinations 0.28 eV (22%) too high. In rev-vdW-DF2, 29 differences between them of over 0.2 eV (0.87 on average) were 58% off, and 86% had the right sign. So rev-vdW-DF2 missed our pass mark (0.2 eV and 25%, with differences under 50% off and 85% right in sign). RPBE met it. Trends between faces are barely tested. No measured case had a halogen, a precursor or a large ligand, or was on Mo or a silicide.", "In all 26 whole reactions that were checked against tabulated enthalpies (of metal halides, carbonyls and RuO₄), all four methods put the way from the gaseous precursor to the film too far uphill, by a mean 1.6 to 1.9 eV a molecule (47% to 57% of the mean size). Their spread doesn't show this error, and how it's shared among the steps is unknown.", "That check is of clean faces. Among spectators only two values were checked, water's binding among O on Ru and CO's barrier to burning among O on Rh (with 0.44 of a layer, against the measured 0.5), and the mean absolute error was 0.18 eV (20% of the mean size) in rev-vdW-DF2, 0.33 (37%) in r²SCAN+rVV10, 0.18 (21%) in optB88-vdW and 0.27 (30%) in RPBE. These are too few for a pass.", "A lower arrangement may exist. A fragment that is no step's reactant has seldom had such a start.", "Of 161 random states and tops on covered faces, a search twice as long from another seed found one lower by over 0.1 eV for 29 (18%), by 1.12 eV at most, and only a higher one for 25. It found one for 1 of the 2 that had none.", "In 14 random cases with no spin in the narrower cells, VASP's r²SCAN+rVV10 gave the saddles' heights over their two ends within 0.008 eV of this program's on average (1.0% of their mean size), and 0.04 eV at worst."], "outcome": "The top is a saddle that was converged on DFT's forces, with a negative curvature along its mode. DFT relaxations from its two sides gave the structures before and after it. Those could stop at 0.05 eV/Å, so either may be a shelf and no true minimum.", "rates": {"about": "By transition-state theory, at kT/h over the highest in free energy of the top and the two sides, with no tunnelling, diffusion or count of equivalent paths. Where two fragments meet, a constant is per site, and is to be multiplied by both coverages. The adsorbate's atoms vibrate harmonically on a rigid slab, with imaginary modes and those under 50 cm⁻¹ raised to that, which understates the entropy of what is loosely bound. They leave out the layer's own vibrations and the entropy of its arrangements. The products apart have no energy here, so no rise to them is counted.", "°C": [200, 300, 400]}, "in_rev-vdW-DF2": {"apart": {"Ru(acac)2(CO)2*": "Ru to 1 Ru; O to 1 Ru (×3); C to 2 Ru; C to 1 Ru", "O*": "O to 3 Ru"}, "along_the_path": {"before": {"eV_against_the_top_on_the_structures_mesh": -0.78, "parting_C2–H4_Å": 1.1, "forming_H4–O34_Å": 2.26, "bonded": "Ru to 1 Ru; C to 1 Ru (×3); O to 1 Ru (×4); C to 2 Ru; O to 3 Ru"}, "top": {"eV_against_the_top_on_the_structures_mesh": 0.0, "parting_C2–H4_Å": 1.42, "forming_H4–O34_Å": 1.16, "bonded": "Ru to 1 Ru; O to 1 Ru (×4); C to 1 Ru (×2); C to 2 Ru; O to 3 Ru"}, "after": {"eV_against_the_top_on_the_structures_mesh": -0.06, "parting_C2–H4_Å": 1.77, "forming_H4–O34_Å": 1.01, "bonded": "Ru to 1 Ru; O to 1 Ru (×4); C to 1 Ru (×2); C to 2 Ru; O to 3 Ru"}}, "at_the_top": {"bonds_to_the_slab_Å": {"Ru1–Ru(s)": [2.9], "O7–Ru(s)": [2.19], "C8–Ru(s)": [2.21], "C10–Ru(s)": [2.17], "O15–Ru(s)": [2.16], "O29–Ru(s)": [2.38], "C32–Ru(s)": [1.98, 2.46], "O33–Ru(s)": [2.15], "O34–Ru(s)": [2.08, 2.09, 2.13]}, "own_bonds_Å": {"C2–C6": 1.4, "Ru1–O7": 2.14, "C6–O7": 1.34, "C6–C8": 1.45, "C8–C10": 1.46, "C10–C11": 1.51, "Ru1–O15": 2.09, "C10–O15": 1.38, "C16–C20": 1.51, "Ru1–O21": 2.1, "C20–O21": 1.28, "C20–C22": 1.41, "C22–C24": 1.4, "C24–C25": 1.5, "Ru1–O29": 2.07, "C24–O29": 1.31, "Ru1–C30": 1.86, "C30–O31": 1.15, "Ru1–C32": 2.0, "C32–O33": 1.24, "H4–O34": 1.16}, "bader_charge_e": -1.44, "bader_charges_e": {"Ru1": 1.25, "C2": -0.15, "C6": 0.62, "O7": -1.12, "C8": -0.14, "C10": 0.43, "C11": 0.02, "O15": -1.03, "C16": 0.01, "C20": 0.76, "O21": -1.07, "C22": -0.04, "C24": 0.68, "C25": 0.01, "O29": -1.08, "C30": 1.02, "O31": -1.08, "C32": 0.52, "O33": -1.09, "O34": -0.96}, "work_function_eV": {"the_layer_alone": 5.87, "with_it": 4.45}, "wavenumbers_cm-1": "964i 49i 39 44 56 76 83 93 104 117 119 126 148 155 171 177 204 215 223 232 240 249 251 271 276 296 298 344 362 367 383 391 403 414 421 431 442 494 506 528 532 542 560 599 609 627 632 639 665 678 700 799 800 893 897 908 924 926 971 997 998 1003 1003 1006 1017 1092 1160 1186 1192 1229 1251 1268 1309 1340 1342 1353 1362 1385 1408 1415 1419 1424 1426 1434 1442 1495 1516 1535 2017 2914 2943 2954 2994 3001 3009 3012 3031 3037 3048 3063 3098 3115", "to_the_nearest_spectators_Å": ["H14–O(l) 2.53", "O29–O(l) 2.73", "H28–O(l) 2.79"]}}, "notes": ["Some of the clean face's values are from a cell of another width."], "doubts": ["Some of these results are doubtful; see the notes after them."], "notes_on_the_results": {"doubts": ["In rev-vdW-DF2 1 of 5 starts of Ru(acac)2(CO)2* on the clean face didn't stay as they were. The lowest of those became Ru(acac)2(CO)* + CO*, 0.40 eV below the given state, which may be short-lived."]}, "run_times": ["a search for a fragment's layers with the learned potential PET-MAD (140 atoms): 4,876 s on 16 vCPUs (AMD EPYC).", "anneals by molecular dynamics, and relaxations with a learned potential, and not DFT (110 atoms): 48 s on one shared H100.", "relaxations with a learned potential, and not DFT (110 atoms): 1 s on one shared H100.", "rev-vdW-DF2 relaxation of a slab in our DFT code, 5 runs (110 atoms): 116 to 188 s each on 16 vCPUs (AMD EPYC).", "rev-vdW-DF2 single point on a slab in our DFT code, with a search for lower electronic states, 4 runs (110 to 144 atoms): 84 to 957 s each on 16 vCPUs (AMD EPYC, Intel Xeon).", "a search for a fragment's poses with the learned potential PET-MAD (133 atoms): 3,093 s on 16 vCPUs (AMD EPYC).", "a search for a step's saddles with the learned potential PET-MAD, 3 runs (134 to 144 atoms): 1,054 to 2,207 s each on 16 vCPUs (AMD EPYC, Intel Xeon).", "a search for a fragment's poses among spectators with the learned potential PET-MAD (143 atoms): 1,763 s on 16 vCPUs (AMD EPYC).", "rev-vdW-DF2 search for a saddle and its ends in our DFT code, with the learned potential PET-MAD choosing the steps, 2 runs (144 atoms): 2,337 to 4,177 s each on 16 vCPUs (AMD EPYC, Intel Xeon).", "r²SCAN+rVV10 single point on a slab in our DFT code, with a search for lower electronic states, 2 runs (110 to 144 atoms): 303 to 508 s each on 16 vCPUs (AMD EPYC, Intel Xeon).", "optB88-vdW single point on a slab in our DFT code, with a search for lower electronic states, 2 runs (110 to 144 atoms): 116 to 210 s each on 16 vCPUs (Intel Xeon).", "RPBE single point on a slab in our DFT code, with a search for lower electronic states, 2 runs (110 to 144 atoms): 104 to 164 s each on 16 vCPUs (Intel Xeon).", "rev-vdW-DF2 force constants of an adsorbate by finite differences in our DFT code, 6 runs (144 atoms): 1,521 to 8,880 s each on 16 vCPUs (AMD EPYC, Intel Xeon)."]}